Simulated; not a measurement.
{"formula": "Pd6AgAu5", "space_group": "P2/m", "property": "electric field gradients and quadrupole couplings", "method": {"name": "r²SCAN", "program": "dft", "known_error": "In our tests on 74 crystals, 83 quadrupole couplings of various elements lay typically 10% from the measured ones, and within 25% four times in five, though small ones can be far off."}, "notes": ["Spin–orbit coupling is left out, which can move the gradients at and beside Au. In our tests it moved some heavy elements' by next to nothing, and Bi's in Bi₂Se₃ by over half."], "caution": "Some of these results are doubtful; see the notes after them.", "structure": {"cell": {"a": 4.905, "b": 5.681, "c": 6.943, "beta": 90.28}, "sites": [["Pd", "2i", 0, 0.2501, 0], ["Pd", "4o", 0.3328, 0.2499, 0.6662], ["Ag", "1d", 0.5, 0, 0], ["Au", "1e", 0.5, 0.5, 0], ["Au", "2m", 0.1667, 0, 0.3319], ["Au", "2n", 0.1671, 0.5, 0.3319]], "relaxed_in": "r²SCAN", "starting_structure": "a calculated one from the Alexandria database"}, "values": {"sites": null}, "ground_state": {"method": "r²SCAN", "program": "dft", "energy_above_hull_meV_per_atom": 12, "magnetic_order": "none"}, "notes_on_the_results": {"notes": ["The gradients are for atoms at rest. Vzz is the tensor's principal value of largest size, in 10²¹ V/m², and η its asymmetry. C_Q is the size of eQVzz/h, for ¹⁹⁷Au, which has spin 3/2 and Q = +547 mb (Stone, IAEA, INDC(NDS)-0833, 2021). A site's number counts its element's sites in the structure's order. None is given as a value, since a gradient at Au didn't settle.", "At Au1, Vzz = +4.13 along b (towards a neighbouring Ag) and η = 0.23, so ¹⁹⁷Au has C_Q = 54.6 MHz and its NQR line at 27.5 MHz. A coarser mesh of k-points changes it by 7%.", "At Au2, Vzz = +2.40 along its bonds to Ag and Au and η = 0.63, so ¹⁹⁷Au has C_Q = 31.7 MHz and its NQR line at 16.8 MHz. A coarser mesh of k-points changes it by 10%.", "The gradient at Au3 didn't settle, since its Vzz of about −0.52 changes by 0.20 on a coarser mesh of k-points.", "By Löwdin's projections, Au1's d orbitals hold 9.74 electrons, and dxy + dx²−y² − (dxz + dyz)/2 − dz² is −0.01, with z along the axis of Vzz; Au2's d orbitals hold 9.73 electrons, and dxy + dx²−y² − (dxz + dyz)/2 − dz² is 0.00, with z along the axis of Vzz. These counts move charge from anions to cations, so they compare only between sites with like neighbours, and to about 0.03 electron. A positive imbalance makes Vzz more positive, but uneven p orbitals, which aren't counted, often outweigh it.", "Vzz at other sites: Pd1 −2.58, Pd2 −2.42, Ag +0.25. Vzz at Ag is unsure, since it changes much with the k-points.", "At another element's site that isn't called unsure, a coarser mesh of k-points may change the gradient by up to a quarter, or by 0.04 × 10²¹ V/m² where it is small."]}, "run_times": {"this_property": ["r²SCAN single point with electric field gradients, 2 runs (12 atoms, 800 eV cutoff): 42 s (420 k-points) and 84 s (972 k-points) on 16 vCPUs (AMD EPYC).", "r²SCAN single point (12 atoms, 420 k-points): 25 s on 16 vCPUs (AMD EPYC).", "Together these used 40 vCPU-minutes."]}}